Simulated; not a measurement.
{"formula": "K2AcPuSe4", "space_group": "P2/m", "property": "relaxed structure and formation energy", "method": {"name": "r²SCAN+rVV10", "program": "dft", "known_error": "On compounds of Pa to Cm in our tests, with or without rVV10, it missed over 50 measured formation enthalpies by 0.07 to 0.08 eV per atom and 147 volumes by 2.2% on average."}, "notes": ["A learned potential took the relaxation's first steps, and DFT finished it. No distortion of lower symmetry was looked for, except any that an order of spins or orbitals brings, so the crystal may be unstable against one.", "The values with spin–orbit coupling rest on a further run, with no atom moved and the spins started along c. All the others leave it out. With Pa to Cm we haven't tested the coupling's effect on the formation energy against measurement, and it can differ much between functionals and between programs.", "The hull is built from a list of measured and predicted phases of these elements, in the same method. Most of those were relaxed by a learned potential and then loosely by DFT, which in a few left the potential's cell as it was.", "In our tests the cohesive energies of Th to Cm missed by up to 1 eV per atom.", "The density takes Pu's mass number as 244.", "A label such as K1 counts that element's sites, in the structure's order.", "The formation energy is relative to bcc K, fcc Ac, distorted δ-Pu (not its usual form, antiferromagnetic in r²SCAN+rVV10, unlike the real metal) and trigonal Se.", "Our list of phases has no other structure of this formula, so none was compared.", "A partly filled 5f shell has several states in r²SCAN, and a calculation can end in one that is up to 0.1 eV per atom above the lowest, with another gap and another ranking of the magnetic orders.", "The moments on plutonium are the spins alone, without the orbital moment, which opposes the spin and is usually as large or larger. The real moments on plutonium, and their order, may be quite different, or they may vanish. With five 5f electrons plutonium's real moment is about 1 μB at most, and with six it is zero, so a larger spin here doesn't mean a larger real moment.", "Actinium and plutonium have no stable isotopes, so this crystal is radioactive.", "With spin–orbit coupling a gap in r²SCAN+rVV10 is usually too narrow, so it needn't be nearer the real one than the gap without.", "r²SCAN+rVV10 can choose the wrong magnetic order, or give one to a crystal that really has none."], "caution": "Some of these results are doubtful; see the notes after them.", "values": {"formation_energy_eV_per_atom": -1.954, "energy_above_hull_meV_per_atom": 12, "cohesive_energy_eV_per_atom": 4.48, "band_gap_eV": 0.75, "gap_is_direct": false, "least_direct_gap_eV": 0.8, "density_g_per_cm3": 5.61, "volume_Å3_per_atom": 32.04, "magnetic_order": "ferromagnetic", "kind_of_order_is_decided_in_this_method": false, "net_moment_μB_per_formula_unit": 5.0, "formation_energy_with_spin_orbit_eV_per_atom": -1.942, "band_gap_with_spin_orbit_eV": 0.61, "dimensions_of_bonding": 3, "is_polar": false, "nearest_neighbours_Å": {"Pu–Se": 2.96, "Ac–Se": 3.09, "K–Se": 3.28}, "neighbours": {"K1": "6 Se at 3.39 Å [KSe₆ octahedron, angles 82 to 98°]", "K2": "6 Se at 3.28 Å [KSe₆ octahedron, angles 81 to 99°]", "Ac": "6 Se (4 at 3.09 and 2 at 3.10 Å) [AcSe₆ octahedron, angles 84 to 96°]", "Pu": "6 Se (2 at 2.96 and 4 at 2.98 Å) [PuSe₆ octahedron, angles 84 to 96°]", "Se1": "1 Pu at 2.96 Å, 2 Ac at 3.09 Å and 3 K (2 at 3.28 and 1 at 3.39 Å)", "Se2": "2 Pu at 2.98 Å, 1 Ac at 3.10 Å and 3 K (1 at 3.28 and 2 at 3.39 Å)"}, "lowest_mixture_of_other_formulas": [{"formula": "KAcSe2", "space_group": "R-3m", "share_of_atoms": 0.5, "formation_energy_eV_per_atom": -2.096, "structure_is_by_analogy": true}, {"formula": "KPuSe2", "space_group": "R-3m", "share_of_atoms": 0.5, "formation_energy_eV_per_atom": -1.837, "structure_is_from": "Alexandria"}], "energy_above_that_mixture_meV_per_atom": 12}, "structure": {"cell": {"a": 7.646, "b": 4.444, "c": 7.967, "beta": 108.78}, "sites": [["K", "1a", 0, 0, 0], ["K", "1e", 0.5, 0.5, 0], ["Ac", "1f", 0, 0.5, 0.5], ["Pu", "1g", 0.5, 0, 0.5], ["Se", "2m", 0.2526, 0, 0.7199], ["Se", "2n", 0.2754, 0.5, 0.2878]], "relaxed_in": "r²SCAN+rVV10", "before_relaxation": {"source": "a calculated one from the Alexandria database", "space_group": "P2/m", "cell": {"a": 7.717, "b": 4.445, "c": 8.099, "beta": 108.55}, "sites": [["K", "1a", 0, 0, 0], ["K", "1e", 0.5, 0.5, 0], ["Ac", "1f", 0, 0.5, 0.5], ["Pu", "1g", 0.5, 0, 0.5], ["Se", "2m", 0.2514, 0, 0.7162], ["Se", "2n", 0.2786, 0.5, 0.294]]}}, "notes_on_the_results": {"notes": ["Through its 6 Se, Ac shares edges with 2 Ac and 4 Pu. Through its 6 Se, Pu shares edges with 4 Ac and 2 Pu. That count leaves out K.", "The magnetic order is undecided, since the lowest states are too close to rank with confidence.", "The band gap is indirect, from Γ to the zone-boundary point k = (0, 0.5, 0.5). Both edges of the gap belong to the majority spin. The least direct gap within one spin lies at the zone-boundary point k = (0.5, 0.5, −0.5). r²SCAN puts the filled 5f levels of plutonium too high and the empty ones too low, so the real gap may be much wider than r²SCAN's. Here k is in the reciprocal axes of the conventional cell.", "Spin–orbit coupling changes the gap by at most a third, and on average narrows the direct gaps by under a third of the least one, so the bands are taken not to be inverted by it."]}, "run_times": {"relaxation_and_ground_state": ["The learned potential PET-OMat, first guess at the structure, which DFT may not use (8 atoms): 7 s on 4 vCPUs (Intel Xeon).", "r²SCAN+rVV10 single point, 10 runs (8 atoms, spin-polarised): from 53 s (60 k-points, light settings) to 3.6 min (72 k-points, light settings) on 4 vCPUs (Intel Xeon), summing to 16 min.", "r²SCAN+rVV10 single point, 17 runs (spin-polarised): from 32 s (16 atoms, 30 k-points, light settings) to 5.7 min (32 atoms, 48 k-points) on 16 vCPUs (Intel Xeon), summing to 33 min.", "r²SCAN+rVV10 relaxation, 4 runs (spin-polarised): from 97 s (8 atoms, 144 k-points, 2 steps) to 7.8 min (32 atoms, 24 k-points, 2 steps) on 16 vCPUs (Intel Xeon), summing to 15 min.", "r²SCAN+rVV10 single point with band energies, 3 runs (8 atoms, 192 k-points, spin-polarised): from 48 s (bands at 11 k-points) to 1.7 min (bands at 163 k-points) on 16 vCPUs (Intel Xeon), summing to 3.8 min.", "r²SCAN+rVV10 single point with band energies (8 atoms, 54 k-points, bands at 15 k-points, spin-polarised): 3.0 min on 4 vCPUs (Intel Xeon).", "r²SCAN+rVV10+SOC single point with band energies, 2 runs (8 atoms, 54 k-points): 2.9 min (bands at 15 k-points) and 7.3 min (with a search for the band edges over many further k-points) on 16 vCPUs (Intel Xeon).", "Together these used 18 vCPU-hours."]}}